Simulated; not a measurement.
{"formula": "Sc4Rh2Pd3", "space_group": "P-3m1", "property": "Bader charges", "method": {"name": "r²SCAN, with Bader's analysis of the density", "program": "our DFT code", "known_error": "In our tests on over 100 crystals, our DFT code's and VASP's mean charges of an element differed by 0.01 e in the median, and by about 0.3 e at most, in perchlorates, where our DFT code's match a calculation with all the electrons."}, "notes": ["Sites are numbered by element in the order of the structure's list, and are given only where an element's atoms differ by 0.05 e or more.", "A Bader charge is not an oxidation state: in a salt it's usually smaller, and in an alloy it also counts how the atoms share the space.", "Our own script averages the atoms' charges, and gives any maximum of the density on a bond between two like atoms of a non-metal or metalloid to those atoms.", "Electrons between the atoms, as in an electride, count as an atom's unless the density has a maximum there."], "values": {"mean_charges_e": {"Sc": 1.57, "Rh": -1.43, "Pd": -1.14}, "charges_of_unlike_sites_e": {"Pd1": -1.41, "Pd2": -1.01}, "mean_basin_volumes_Å3": {"Sc": 10.4, "Rh": 22.9, "Pd": 21.5}}, "structure": {"cell": {"a": 4.486, "c": 8.712}, "sites": [["Sc", "2c", 0, 0, 0.3298], ["Sc", "2d", "1/3", "2/3", 0.1123], ["Rh", "2d", "1/3", "2/3", 0.7848], ["Pd", "1a", 0, 0, 0], ["Pd", "2d", "1/3", "2/3", 0.4344]], "relaxed_in": "r²SCAN", "starting_structure": "a calculated one from the Alexandria database"}, "ground_state": {"method": "r²SCAN", "program": "our DFT code", "energy_above_hull_meV_per_atom": 104, "magnetic_order": "none"}, "run_times": {"this_property": ["Our DFT code, r²SCAN single point with Bader charges (9 atoms, 726 k-points): 38 s on 4 vCPUs (Intel Xeon)."]}}